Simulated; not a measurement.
{"formula": "C20H14S2", "space_group": "P-1", "property": "orbital make-up of the electronic states", "method": {"name": "r²SCAN+rVV10, with Löwdin's projections of the states", "program": "our DFT code", "known_error": "In our tests on 61 crystals, our DFT code and VASP agreed within 0.05 eV on a centre and 1 point on a share nine times in ten, but another choice of orbitals often changes a share by 10 to 60% of itself, and typically moves a centre by 0.1 eV, or by 0.3 for an early metal's d and 0.7 for a metal's p."}, "notes": ["Our DFT code projects the states on free atoms' orbitals, made orthogonal by Löwdin's method, and our own script averages over energy, so counts and shares are approximate.", "A shell's centre is the mean energy of the middle 80% of its filled states, over all its element's atoms, and its marks are the means around their 10% and 90% points. Its count includes its share of the bonds, so a formally empty shell has one too.", "Energies are from the valence-band top, and states are counted down to −12 eV, or −17 for C 2p and S 3p. A shell may have gaps between its marks, so its centre is a mean and needn't be a level. Weight in a distant band can pull a mark far out, and the centre too.", "The shares of the highest filled and the lowest empty state are means over any states that are degenerate with them. Those within 0.3 eV can differ, since a flatter band nearby can outweigh that state.", "The rest of the states lies in shells that aren't named, such as most elements' outer s, or in no orbital, as between the atoms.", "The remaining notes are on the crystal's structure and ground state.", "In a crystal of molecules, the gap in r²SCAN+rVV10 was typically 35 to 45% narrower than by G₀W₀ in our tests."], "values": {"filled_shells": {"C 2p": {"electrons_per_atom": 3.1, "centre_eV": null, "lower_mark_eV": null, "upper_mark_eV": -1.2}, "H 1s": {"electrons_per_atom": 0.7, "centre_eV": -5.79, "lower_mark_eV": -9.8, "upper_mark_eV": -3.1}, "S 3p": {"electrons_per_atom": 4.1, "centre_eV": -2.31, "lower_mark_eV": -6.9, "upper_mark_eV": -0.1}}, "shares_within_0.3_eV_of_the_valence_band_top_percent": {"S 3p": 86, "C 2p": 11, "the rest": 3}, "shares_within_0.3_eV_of_the_conduction_band_bottom_percent": {"C 2p": 62, "S 3p": 33, "H 1s": 1, "the rest": 4}, "shares_of_the_highest_filled_state_percent": {"S 3p": 86, "C 2p": 11, "the rest": 3}, "shares_of_the_lowest_empty_state_percent": {"C 2p": 64, "S 3p": 31, "the rest": 5}}, "structure": {"cell": {"a": 8.901, "b": 8.996, "c": 11.567, "alpha": 92.87, "beta": 110.2, "gamma": 117.27}, "sites": [["C", "2i", 0.0055, 0.0153, 0.2786], ["C", "2i", 0.0529, 0.2115, 0.612], ["C", "2i", 0.0643, 0.9138, 0.3451], ["C", "2i", 0.0995, 0.3849, 0.0871], ["C", "2i", 0.1093, 0.3588, 0.9716], ["C", "2i", 0.1697, 0.009, 0.746], ["C", "2i", 0.2269, 0.2346, 0.6355], ["C", "2i", 0.2345, 0.5394, 0.1793], ["C", "2i", 0.2421, 0.5806, 0.3055], ["C", "2i", 0.2536, 0.4857, 0.9483], ["C", "2i", 0.2875, 0.1339, 0.703], ["C", "2i", 0.3255, 0.1101, 0.1064], ["C", "2i", 0.3515, 0.9703, 0.1241], ["C", "2i", 0.378, 0.6666, 0.1558], ["C", "2i", 0.3885, 0.6394, 0.0402], ["C", "2i", 0.3909, 0.8575, 0.6752], ["C", "2i", 0.4143, 0.7172, 0.6937], ["C", "2i", 0.4428, 0.267, 0.1973], ["C", "2i", 0.4848, 0.1699, 0.7385], ["C", "2i", 0.4921, 0.9843, 0.234], ["H", "2i", -0.0091, 0.2891, 0.1095], ["H", "2i", 0.0097, 0.2926, 0.5607], ["H", "2i", 0.0059, 0.2399, 0.8987], ["H", "2i", 0.0971, 0.1152, 0.2468], ["H", "2i", 0.2007, 0.9325, 0.3637], ["H", "2i", 0.2131, 0.9278, 0.797], ["H", "2i", 0.2144, 0.0966, 0.0206], ["H", "2i", 0.2601, 0.4639, 0.8575], ["H", "2i", 0.2619, 0.8495, 0.052], ["H", "2i", 0.3155, 0.3304, 0.5995], ["H", "2i", 0.2804, 0.8442, 0.589], ["H", "2i", 0.3205, 0.5961, 0.6214], ["H", "2i", 0.4243, 0.3766, 0.1828], ["H", "2i", 0.5001, 0.7372, 0.0216], ["S", "2i", 0.0874, 0.4624, 0.3583], ["S", "2i", 0.4412, 0.7764, 0.3942]], "relaxed_in": "r²SCAN+rVV10", "starting_structure": "a measured one from the Crystallography Open Database"}, "ground_state": {"method": "r²SCAN+rVV10", "program": "our DFT code", "energy_above_hull_meV_per_atom": 172, "magnetic_order": "none"}, "notes_on_the_results": {"notes": ["Part of C 2p lies far down, among the s bands, which pull its lower mark down to −11.7 eV, and can pull its centre too, which comes out at −5.32 eV, so neither is given as a value."]}, "run_times": {"this_property": ["Our DFT code, r²SCAN+rVV10 single point with density of states (72 atoms, 48 k-points, 336-point k-mesh for the density of states): 6.9 min on 16 vCPUs (Intel Xeon)."]}}